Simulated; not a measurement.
{"formula": "Zr4SnSb7", "space_group": "Pm", "property": "Mössbauer parameters", "of": {"nucleus": "119Sn"}, "method": {"name": "r²SCAN", "program": "dft", "known_error": "In our tests its isomer shifts missed 27 measured ones by 0.12 mm/s on average, and its splittings were typically a quarter off, and too large for tin(II)."}, "notes": ["The parameters are for atoms at rest. Velocities are for the γ ray of 23.87 keV. The splitting has the sign of eQVzz, for the excited level's tabulated quadrupole moment Q of −132 mb (Stone, IAEA, INDC(NDS)-0833, 2021).", "The isomer shift is against CaSnO₃ or SnO₂, from the density at the nucleus by a straight line that is fitted to the measured shifts of 27 sites. How well it ranks similar crystals hasn't been tested.", "Spin–orbit coupling is left out, which can move the gradients at and beside Sn and Sb. In our tests it moved some heavy elements' by next to nothing, and Bi's in Bi₂Se₃ by over half."], "structure": {"cell": {"a": 7.401, "b": 4.017, "c": 9.76, "beta": 90}, "sites": [["Zr", "1a", 0, 0, 0], ["Zr", "1a", 0.5003, 0, 0.1807], ["Zr", "1b", 0.0231, 0.5, 0.5035], ["Zr", "1b", 0.5246, 0.5, 0.6759], ["Sn", "1a", 0.3967, 0, 0.8869], ["Sb", "1a", 0.3326, 0, 0.4891], ["Sb", "1a", 0.8332, 0, 0.6922], ["Sb", "1a", 0.8952, 0, 0.2949], ["Sb", "1b", 0.139, 0.5, 0.7969], ["Sb", "1b", 0.1911, 0.5, 0.1892], ["Sb", "1b", 0.6317, 0.5, 0.3854], ["Sb", "1b", 0.6846, 0.5, 0.9878]], "relaxed_in": "r²SCAN", "starting_structure": "a guess, made by putting other elements into another crystal's structure, and relaxing or resizing it with learned potentials"}, "values": {"sites": {"Sn": {"isomer_shift_mm_per_s": 2.07, "quadrupole_splitting_mm_per_s": 2.22, "Vzz_1e21_V_per_m2": -26.8, "asymmetry": 0.02, "Vzz_axis": "at 87° to its shortest bond (to Sb)"}}}, "ground_state": {"method": "r²SCAN", "program": "dft", "energy_above_hull_meV_per_atom": 0, "magnetic_order": "none"}, "notes_on_the_results": {"notes": ["By Löwdin's projections, Sn's valence shell holds 1.44 s and 2.72 p electrons, of which the p orbital along the axis of Vzz holds 1.14 electrons, and the two across it 0.79 each on average. These counts move charge from anions to cations, so they compare only between sites with like neighbours, and to about 0.03 electron. In our tests such counts followed large changes of a gradient, but not always those of about 10%. In a few test crystals an s electron was worth about +3.6 mm/s of shift, and a p electron −0.4."]}, "run_times": {"this_property": ["r²SCAN single point with electric field gradients, 2 runs (12 atoms): 20 s (288 k-points) and 43 s (660 k-points) on 16 vCPUs (AMD EPYC).", "r²SCAN single point (12 atoms, 288 k-points): 33 s on 16 vCPUs (AMD EPYC).", "Together these used 26 vCPU-minutes."]}}